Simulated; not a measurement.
{"formula": "CsZnUS3", "space_group": "Cmcm", "property": "band gap", "method": {"name": "HSE06, without phonons or spin–orbit coupling", "program": "dft", "known_error": "We have no test on such magnets, and in our tests on four magnetic dioxides of actinides HSE06 missed the measured gap by 0.3 eV on average."}, "notes": ["HSE06 with spin–orbit coupling isn't set up here for magnets.", "Spin–orbit coupling, which is left out, splits a partly filled f shell, and may change this gap markedly.", "Coordinates of k are in the reciprocal axes of the conventional cell.", "The remaining notes are on the crystal's structure and ground state.", "A partly filled 5f shell has several states in r²SCAN, and a calculation can end in one that is up to 0.1 eV per atom above the lowest, with another gap and another ranking of the magnetic orders.", "The ground state's moments on uranium are the spins alone, without the orbital moments that spin–orbit coupling brings. The real moments on uranium, and their order, may be quite different, or they may vanish.", "r²SCAN puts the filled 5f levels of uranium too high and the empty ones too low, so the real gap may be much wider than r²SCAN's.", "r²SCAN+rVV10 can choose the wrong magnetic order, or give one to a crystal that really has none."], "caution": "The crystal's structure or ground state is in some doubt; see the notes after the results.", "structure": {"cell": {"a": 4.08, "b": 15.193, "c": 10.864}, "sites": [["Cs", "4c", 0, 0.262, 0.25], ["Zn", "4c", 0, 0.5416, 0.25], ["U", "4a", 0, 0, 0], ["S", "4c", 0, 0.9509, 0.25], ["S", "8f", 0, 0.3813, 0.5676]], "relaxed_in": "r²SCAN+rVV10", "starting_structure": "a calculated one from the Open Quantum Materials Database"}, "values": {"band_gap_eV": 0.96, "gap_type": "direct", "valence_top_at": "zone-boundary point k = (0, 1, 0)", "conduction_bottom_at": "zone-boundary point k = (0, 1, 0)", "least_direct_gap_eV": 0.96, "band_gap_with_spin_orbit_eV": null}, "ground_state": {"method": "r²SCAN+rVV10", "program": "dft", "energy_above_hull_meV_per_atom": 24, "band_gap_eV": 0.06, "band_gap_with_spin_orbit_eV": 0.0, "magnetic_order": "ferromagnetic", "kind_of_order_is_decided_in_this_method": false}, "notes_on_the_results": {"notes": ["Both edges belong to the majority spin.", "The remaining notes are on the crystal's structure and ground state.", "The magnetic order is undecided, since the lowest states are too close to rank with confidence."]}, "run_times": {"this_property": ["HSE06 single point with band energies, with its SCF unconverged, 2 runs (12 atoms, 24 k-points, bands at 4 k-points, spin-polarised): 79 s to 1.8 min each on 16 vCPUs (Intel Xeon).", "HSE06 single point with band energies, 3 runs (12 atoms, 24 k-points, bands at 4 k-points, spin-polarised): 9.9 to 16 min each on 16 vCPUs (Intel Xeon), summing to 40 min.", "PBEsol+U single point, 2 runs (12 atoms, 10 k-points, spin-polarised): 21 to 83 s each on 4 vCPUs (Intel Xeon).", "PBEsol+U search for the lowest filling of the orbitals (12 atoms, 10 k-points, spin-polarised, light settings): 48 s on 4 vCPUs (Intel Xeon).", "Together these used 12 vCPU-hours."]}}